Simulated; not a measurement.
{"formula": "Ag4AuIn", "space_group": "C2/m", "property": "Bader charges", "method": {"name": "r²SCAN, with Bader's analysis of the density", "program": "our DFT code", "known_error": "In our tests on over 100 crystals, our DFT code's and VASP's mean charges of an element differed by 0.01 e in the median, and by about 0.3 e at most, in perchlorates, where our DFT code's match a calculation with all the electrons."}, "notes": ["Sites are numbered by element in the order of the structure's list, and are given only where an element's atoms differ by 0.05 e or more.", "A Bader charge is not an oxidation state: in a salt it's usually smaller, and in an alloy it also counts how the atoms share the space.", "Our own script averages the atoms' charges, and gives any maximum of the density on a bond between two like atoms of a non-metal or metalloid to those atoms.", "Electrons between the atoms, as in an electride, count as an atom's unless the density has a maximum there.", "The values leave out spin–orbit coupling."], "values": {"mean_charges_e": {"Ag": -0.02, "Au": -0.49, "In": 0.55}, "charges_of_unlike_sites_e": {"Ag1": 0.01, "Ag2": -0.04}, "mean_basin_volumes_Å3": {"Ag": 17.4, "Au": 20.7, "In": 17.5}}, "structure": {"cell": {"a": 9.265, "b": 4.243, "c": 5.798, "beta": 108.75}, "sites": [["Ag", "4i", 0.3324, 0, 0.1645], ["Ag", "4i", 0.3329, 0, 0.6693], ["Au", "2a", 0, 0, 0], ["In", "2c", 0, 0, 0.5]], "relaxed_in": "r²SCAN", "starting_structure": "a calculated one from the Alexandria database"}, "ground_state": {"method": "r²SCAN", "program": "our DFT code", "energy_above_hull_meV_per_atom": 23, "magnetic_order": "none"}, "run_times": {"this_property": ["Our DFT code, r²SCAN single point with Bader charges (6 atoms, 972 k-points): 37 s on 4 vCPUs (AMD EPYC)."]}}